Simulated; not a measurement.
{"material": "amorphous SiO₂/largely crystalline HfO₂ with an oxide layer of 75% Ti and 25% Sn", "family": "dipole layers between amorphous silica and largely crystalline hafnia", "design": {"dopant": "Sn", "codopant": "Ti", "share": 75}, "added_cations_1e14_per_cm2": {"Sn": 1.81, "Ti": 5.44}, "method": "Learned potentials made this structure. NEP89 quenched the two films, and PET-MAD relaxed them, and then, with every mass set to 25 u, melted the middle of the stack at 5000 K, held it at 3200 K for 4.5 ps, cooled it to 1400 K in 9 ps and then to 100 K, and relaxed it. r²SCAN at 500 eV (PAW, Γ point, dipole correction) then relaxed it for up to 12 steps, towards 0.12 eV/Å. Atoms tagged 0 stayed where the potentials put them, and those tagged 2 moved as one body. The undoped stacks' and crystalline oxides' values were calculated beforehand in the DFT code, with the same PAW files. A threshold shift is the vacuum step of a blank, which is the same stack with a layer of HfO₂, less this stack's.", "check_against_measurements": "This method missed its check: for six elements, differences between mean shifts were 0.32 V off, where 0.25 was allowed and predicting no change gives 0.44. That supports a large change's direction, and not its size. The other quantities are unchecked. No measured shift was compared for Sn. Measured with Ti alone, in other stacks: about +0.25 V for 1 nm of its oxide (Maeng et al., Applied Physics Letters 96, 082905, 2010).", "limits": "There is no silicon channel, gate metal or fixed charge, and the layer was put at the interface by hand. The potentials have no explicit long-range electrostatics. PET-MAD's energies favour large dipoles more than r²SCAN's do, so it probably exaggerates differences between layers. The slab's free faces can set its gap. The melt's height is fixed by an assumed volume for each oxide, which the added thickness mostly repeats.", "note": "This is one small glass. Its step scatters from glass to glass by 0.6 to 1.2 V, depending on the layer, so only the mean of many is a prediction. A state's shares are as the DFT code divides it among the atoms, and another division would give other shares.", "zero_of_the_shifts": "The blank only adds HfO₂ to HfO₂, which should shift nothing, yet its vacuum step lies 0.26 ± 0.05 V from that of the stack with no layer, for an unknown cause. So the zero of these shifts is unsure by about that much, and those from the blank were mostly more negative than the measured ones. This layer's mean shift is negative from the blank and positive from the stack with no layer, so the calculation doesn't show which way it moves a threshold.", "threshold_shift_of_all_cells_V": {"mean": -0.15, "standard_error": 0.065, "cells": 123, "mean_from_the_stack_with_no_layer": 0.126}, "r2SCAN": {"vacuum_step_hafnia_less_silica_eV": -0.91, "slab_gap_eV": 2.179, "highest_filled_state_shares": {"Si": 0.0, "O": 0.94, "Hf": 0.05, "Ti": 0.01, "Sn": 0.0}, "lowest_empty_state_shares": {"Si": 0.01, "O": 0.51, "Hf": 0.01, "Ti": 0.14, "Sn": 0.33}, "threshold_shift_V": -0.338, "largest_force_left_eV_per_angstrom": 0.714, "dopants": {"Sn": {"effective_coordination_number": 3.89, "oxygen_bond_angstrom": 1.954, "share_of_its_oxygens_on_Si": 0.43, "share_of_its_oxygens_on_Hf": 0.43}, "Ti": {"effective_coordination_number": 4.7, "oxygen_bond_angstrom": 1.893, "share_of_its_oxygens_on_Si": 0.26, "share_of_its_oxygens_on_Hf": 0.7}}, "Si_O_Si_bridges": 42, "oxygens_on_one_Si": 12, "O_O_bonds": 0}, "structure_from_the_learned_potentials": {"cell_angstrom": [10.5, 10.5, 29.0], "elements": "Si O O O O O O Si O Si O O Si O Si Si O O O O O O O Si O Si Si Si O Si O O Si O Si O O O Si Si O O O O O O Si Si O O O O O O Si Si O O O O O Si Si O O O O Si O Si O Si Hf O O Hf O O Hf Hf Hf O O Hf O O Hf O O O O O O Hf Hf O O Hf O O O O O O O O Hf O O Hf O O Hf Hf O O Hf O O O O O O Hf O Hf O O O Hf O O O Hf Hf Hf Hf O O O O O Hf Hf O O O O O O Ti O Ti O O O Ti O O Ti O Ti O Ti Sn Sn O O", "tags": "111010101010111010011001010101100011111010010110000111001101001101000001211112221112221121212212111211121112221221221211222121111212212121212222111111111111111111111111", "positions_angstrom": [[7.314, 4.204, 11.995], [3.143, 9.7, 14.684], [1.25, 7.829, 14.645], [4.388, 4.452, 6.171], [2.713, 8.226, 12.076], [7.135, 4.186, 6.104], [2.033, 0.839, 11.571], [8.097, 5.47, 6.48], [6.626, 2.745, 12.201], [2.338, 1.19, 5.916], [6.431, 1.376, 9.906], [5.652, 2.505, 7.549], [5.598, 7.555, 9.734], [6.896, 6.605, 9.947], [9.741, 4.786, 13.926], [0.326, 8.301, 8.541], [8.264, 8.634, 11.748], [5.387, 7.601, 8.149], [7.51, 8.94, 7.082], [6.838, 0.138, 12.278], [0.516, 3.524, 16.85], [2.685, 3.723, 7.884], [7.8, 0.941, 7.673], [0.561, 1.281, 11.021], [9.202, 10.196, 5.527], [6.167, 1.376, 11.518], [0.176, 9.542, 5.858], [10.316, 7.768, 13.83], [9.549, 5.746, 5.779], [3.429, 0.795, 10.779], [0.468, 3.747, 14.016], [5.148, 8.707, 5.887], [6.307, 1.23, 8.32], [0.181, 9.492, 7.472], [2.966, 8.364, 10.485], [6.255, 5.37, 12.351], [9.7, 8.189, 9.697], [4.086, 7.2, 10.216], [7.324, 5.235, 9.213], [5.132, 10.328, 6.143], [10.162, 10.482, 10.582], [1.743, 5.409, 5.943], [5.978, 4.854, 8.385], [10.321, 1.786, 12.358], [0.517, 6.892, 7.75], [3.504, 1.888, 9.567], [1.998, 3.035, 16.422], [0.481, 6.482, 6.176], [0.49, 7.967, 5.391], [2.345, 2.781, 5.458], [3.814, 0.568, 5.598], [6.034, 8.905, 10.506], [1.702, 8.333, 9.468], [8.608, 4.243, 12.912], [2.765, 4.144, 6.313], [6.256, 7.944, 6.818], [7.737, 4.241, 10.408], [5.96, 8.211, 13.099], [8.501, 5.274, 8.055], [4.582, 1.23, 11.797], [6.557, 0.323, 5.481], [7.849, 10.387, 6.411], [6.738, 9.049, 11.968], [0.168, 0.077, 15.21], [1.267, 0.123, 5.286], [0.953, 2.23, 9.686], [5.297, 0.058, 7.769], [2.272, 2.344, 8.629], [1.971, 1.234, 7.499], [5.749, 4.013, 6.995], [7.004, 6.656, 6.2], [9.696, 9.007, 11.13], [10.03, 2.25, 23.279], [9.129, 8.193, 14.824], [5.005, 3.346, 19.491], [3.15, 6.007, 16.709], [1.488, 9.13, 17.952], [3.632, 3.999, 23.705], [2.189, 7.498, 22.184], [4.78, 5.747, 23.272], [3.98, 1.613, 18.946], [7.229, 0.502, 20.043], [9.258, 9.335, 17.791], [10.028, 5.749, 23.287], [6.03, 5.748, 21.687], [6.072, 0.497, 23.653], [0.609, 1.969, 19.389], [3.721, 0.153, 17.273], [8.88, 7.5, 23.714], [0.717, 0.984, 17.57], [8.883, 0.506, 23.713], [2.29, 0.906, 19.937], [8.881, 3.998, 23.709], [4.778, 9.245, 23.277], [0.108, 9.061, 19.414], [0.779, 9.243, 21.702], [5.877, 1.434, 17.929], [1.114, 5.767, 19.528], [9.2, 2.104, 15.156], [0.823, 4.001, 23.652], [9.966, 7.143, 19.698], [1.059, 6.079, 17.286], [7.329, 3.671, 17.392], [3.307, 9.246, 21.89], [9.018, 1.965, 18.399], [10.202, 0.372, 20.067], [1.905, 10.299, 16.253], [8.559, 2.251, 21.89], [0.823, 0.499, 23.652], [7.445, 7.5, 22.18], [6.258, 9.031, 17.59], [3.631, 7.497, 23.704], [10.03, 9.249, 23.289], [4.945, 5.44, 19.446], [8.558, 9.252, 21.903], [3.304, 5.748, 21.888], [7.976, 8.379, 16.474], [0.786, 2.248, 21.696], [1.628, 3.887, 20.097], [4.547, 10.185, 19.599], [0.778, 5.752, 21.7], [3.31, 2.246, 21.895], [6.072, 4.004, 23.652], [7.222, 2.479, 19.134], [3.632, 0.496, 23.708], [3.381, 8.701, 18.773], [7.541, 10.409, 16.01], [8.621, 6.473, 17.461], [9.867, 4.773, 18.897], [7.446, 0.501, 22.185], [1.958, 7.72, 20.032], [8.557, 5.751, 21.899], [6.071, 7.494, 23.648], [6.332, 9.208, 19.582], [7.443, 4.001, 22.18], [9.318, 0.806, 16.719], [4.778, 2.248, 23.284], [4.892, 5.211, 17.302], [6.032, 2.254, 21.702], [7.545, 7.618, 20.117], [0.822, 7.5, 23.662], [6.032, 9.244, 21.695], [2.194, 3.997, 22.179], [2.195, 0.497, 22.181], [2.729, 2.657, 17.817], [9.111, 5.037, 15.407], [0.082, 8.627, 12.442], [2.871, 4.2, 15.698], [4.8, 7.553, 19.664], [3.545, 7.896, 16.981], [5.658, 0.326, 16.519], [10.174, 6.232, 13.33], [0.152, 1.894, 14.204], [5.934, 4.591, 15.008], [6.656, 5.933, 18.586], [3.609, 9.825, 10.174], [8.375, 6.012, 19.368], [7.651, 4.197, 20.11], [6.729, 6.949, 15.674], [10.044, 5.098, 17.029], [3.043, 5.708, 18.765], [2.88, 8.163, 13.894], [5.234, 1.5, 15.3], [6.714, 5.172, 16.734], [5.828, 6.4, 13.997], [4.491, 3.162, 14.274], [3.892, 6.693, 14.531], [1.953, 1.811, 15.336]]}, "structure_after_r2SCAN": {"cell_angstrom": [10.5, 10.5, 29.0], "elements": "Si O O O O O O Si O Si O O Si O Si Si O O O O O O O Si O Si Si Si O Si O O Si O Si O O O Si Si O O O O O O Si Si O O O O O O Si Si O O O O O Si Si O O O O Si O Si O Si Hf O O Hf O O Hf Hf Hf O O Hf O O Hf O O O O O O Hf Hf O O Hf O O O O O O O O Hf O O Hf O O Hf Hf O O Hf O O O O O O Hf O Hf O O O Hf O O O Hf Hf Hf Hf O O O O O Hf Hf O O O O O O Ti O Ti O O O Ti O O Ti O Ti O Ti Sn Sn O O", "tags": "111010101010111010011001010101100011111010010110000111001101001101000001211112221112221121212212111211121112221221221211222121111212212121212222111111111111111111111111", "positions_angstrom": [[7.372, 4.326, 11.948], [3.373, 9.842, 14.428], [1.562, 7.771, 14.384], [4.388, 4.452, 6.171], [2.758, 8.265, 11.988], [7.135, 4.186, 6.104], [1.979, 0.884, 11.53], [8.097, 5.47, 6.48], [6.488, 2.961, 12.286], [2.338, 1.19, 5.916], [6.382, 1.521, 9.907], [5.652, 2.505, 7.549], [5.69, 7.632, 9.709], [6.972, 6.658, 9.893], [9.977, 4.891, 13.646], [0.326, 8.301, 8.541], [8.345, 8.814, 11.779], [5.387, 7.601, 8.149], [7.51, 8.94, 7.082], [6.888, 0.348, 12.188], [1.336, 4.042, 16.315], [2.685, 3.723, 7.884], [7.8, 0.941, 7.673], [0.53, 1.342, 10.914], [9.202, 10.196, 5.527], [6.104, 1.564, 11.512], [0.176, 9.542, 5.858], [10.634, 7.826, 13.57], [9.549, 5.746, 5.779], [3.415, 0.858, 10.798], [0.73, 3.879, 13.599], [5.148, 8.707, 5.887], [6.307, 1.23, 8.32], [0.181, 9.492, 7.472], [3.023, 8.424, 10.408], [6.397, 5.587, 12.209], [9.698, 8.202, 9.683], [4.195, 7.296, 10.237], [7.326, 5.252, 9.188], [5.132, 10.328, 6.143], [10.142, 10.565, 10.427], [1.743, 5.409, 5.943], [5.978, 4.854, 8.385], [10.252, 1.856, 12.224], [0.517, 6.892, 7.75], [3.497, 1.923, 9.577], [2.617, 3.198, 15.883], [0.481, 6.482, 6.176], [0.49, 7.967, 5.391], [2.345, 2.781, 5.458], [3.814, 0.568, 5.598], [6.185, 9.032, 10.362], [1.741, 8.375, 9.421], [8.699, 4.325, 12.818], [2.765, 4.144, 6.313], [6.256, 7.944, 6.818], [7.734, 4.236, 10.371], [5.971, 8.459, 12.946], [8.501, 5.274, 8.055], [4.536, 1.354, 11.838], [6.557, 0.323, 5.481], [7.849, 10.387, 6.411], [6.819, 9.273, 11.837], [0.511, 0.259, 15.042], [1.267, 0.123, 5.286], [0.938, 2.305, 9.633], [5.297, 0.058, 7.769], [2.272, 2.344, 8.629], [1.971, 1.234, 7.499], [5.749, 4.013, 6.995], [7.004, 6.656, 6.2], [9.744, 9.108, 11.043], [10.561, 2.472, 22.929], [9.529, 8.324, 14.62], [5.51, 3.569, 19.154], [3.594, 6.222, 16.393], [1.928, 9.482, 17.686], [4.163, 4.22, 23.356], [2.721, 7.719, 21.834], [5.312, 5.968, 22.922], [4.421, 1.85, 18.643], [7.713, 0.723, 19.68], [9.687, 9.56, 17.559], [10.559, 5.971, 22.938], [6.561, 5.97, 21.337], [6.603, 0.718, 23.303], [0.94, 2.22, 19.179], [4.21, 0.26, 16.977], [9.412, 7.722, 23.364], [1.206, 1.471, 17.254], [9.415, 0.728, 23.364], [2.744, 1.184, 19.548], [9.412, 4.219, 23.359], [5.31, 9.466, 22.928], [0.595, 9.251, 19.182], [1.311, 9.464, 21.352], [6.355, 1.617, 17.56], [1.63, 5.966, 19.208], [9.604, 2.363, 15.051], [1.354, 4.222, 23.302], [10.456, 7.309, 19.393], [1.528, 6.49, 17.022], [7.65, 3.832, 17.067], [3.839, 9.468, 21.54], [9.468, 2.287, 18.158], [10.637, 0.564, 19.751], [2.316, 10.605, 15.986], [9.09, 2.472, 21.54], [1.355, 0.721, 23.302], [7.976, 7.721, 21.831], [6.639, 9.233, 17.271], [4.163, 7.719, 23.355], [10.562, 9.47, 22.94], [5.395, 5.684, 19.146], [9.09, 9.473, 21.553], [3.835, 5.969, 21.539], [8.458, 8.587, 16.227], [1.318, 2.47, 21.347], [2.148, 4.067, 19.708], [5.042, 10.459, 19.29], [1.309, 5.974, 21.351], [3.842, 2.468, 21.546], [6.604, 4.226, 23.303], [7.624, 2.7, 18.878], [4.164, 0.717, 23.359], [3.844, 8.984, 18.45], [7.988, 10.598, 15.757], [9.069, 6.662, 17.169], [10.411, 4.954, 18.498], [7.977, 0.722, 21.836], [2.447, 7.94, 19.673], [9.088, 5.972, 21.55], [6.603, 7.716, 23.298], [6.8, 9.426, 19.299], [7.974, 4.222, 21.831], [9.764, 1.027, 16.555], [5.31, 2.469, 22.935], [5.394, 5.47, 16.928], [6.564, 2.476, 21.352], [8.054, 7.854, 19.76], [1.353, 7.721, 23.312], [6.564, 9.465, 21.346], [2.725, 4.219, 21.83], [2.726, 0.718, 21.832], [3.612, 2.847, 17.103], [9.514, 5.195, 15.188], [0.264, 8.769, 12.248], [3.643, 4.236, 15.023], [5.263, 7.798, 19.312], [3.974, 8.051, 16.703], [6.149, 0.374, 16.327], [10.339, 6.336, 12.992], [0.425, 2.041, 13.946], [6.596, 4.806, 14.71], [7.144, 6.132, 18.331], [3.664, 9.899, 10.186], [8.885, 6.206, 19.118], [8.216, 4.407, 19.767], [7.159, 7.183, 15.398], [10.614, 5.396, 16.7], [3.525, 5.853, 18.435], [3.182, 8.256, 13.72], [5.646, 1.459, 14.833], [7.332, 5.478, 16.557], [6.142, 6.681, 13.806], [5.404, 3.338, 14.827], [4.235, 6.779, 14.368], [2.339, 1.974, 14.865]]}, "run_times": ["melt and quench of 2 cells with the learned potential PET-MAD, 64 runs (168 atoms): 2,200 to 5,316 s each on 4 vCPUs (AMD EPYC, Intel Xeon).", "r²SCAN relaxation, 128 runs (168 atoms): 105 to 1,274 s each on 16 vCPUs (AMD EPYC, Intel Xeon).", "HSE06 single point, 4 runs (168 atoms): 670 to 1,073 s each on 16 vCPUs (AMD EPYC, Intel Xeon)."]}